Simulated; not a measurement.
{"formula": "SrMg2As2", "space_group": "P-3m1", "property": "electric field gradients and quadrupole couplings", "method": {"name": "r²SCAN+rVV10", "program": "dft", "known_error": "In our tests on 74 crystals, 83 quadrupole couplings of various elements lay typically 10% from the measured ones, and within 25% four times in five, though small ones can be far off."}, "notes": ["The gradients are for atoms at rest. Vzz is the tensor's principal value of largest size. A coupling is the size of eQVzz/h, for the isotope's tabulated quadrupole moment Q (Stone, IAEA, INDC(NDS)-0833, 2021).", "The remaining notes are on the crystal's structure and ground state.", "The gap in r²SCAN+rVV10 is typically 20 to 30% too narrow, by our tests."], "values": {"sites": {"Sr": {"Vzz_1e21_V_per_m2": -0.91, "asymmetry": 0.0, "isotope": "87Sr", "quadrupole_coupling_size_MHz": 6.73, "highest_NQR_line_MHz": 1.12}, "Mg": {"Vzz_1e21_V_per_m2": 0.159, "asymmetry": 0.0, "isotope": "25Mg", "quadrupole_coupling_size_MHz": 0.767, "highest_NQR_line_MHz": 0.23}, "As": {"Vzz_1e21_V_per_m2": 0.32, "asymmetry": 0.0, "Vzz_axis": "along c (towards a neighbouring Mg)", "isotope": "75As", "quadrupole_coupling_size_MHz": 2.41, "highest_NQR_line_MHz": 1.21}}}, "structure": {"cell": {"a": 4.402, "c": 7.381}, "sites": [["Sr", "1a", 0, 0, 0], ["Mg", "2d", "1/3", "2/3", 0.3714], ["As", "2d", "1/3", "2/3", 0.7381]], "relaxed_in": "r²SCAN+rVV10", "starting_structure": "a calculated one from the Materials Project"}, "ground_state": {"method": "r²SCAN+rVV10", "program": "dft", "energy_above_hull_meV_per_atom": 0, "magnetic_order": "none"}, "notes_on_the_results": {"notes": ["By Löwdin's projections, As's p orbital along the axis of Vzz holds 1.57 electrons, and the two across it 1.57 each on average. These counts move charge from anions to cations, so they compare only between sites with like neighbours, and to about 0.03 electron. So small an imbalance says little about the gradient."]}, "run_times": {"this_property": ["r²SCAN+rVV10 single point with electric field gradients (5 atoms, 375 k-points): 4 s on 4 vCPUs (AMD EPYC).", "r²SCAN+rVV10 single point (5 atoms, 375 k-points): 8 s on 4 vCPUs (Intel Xeon).", "Together these used 48 vCPU-seconds."]}}